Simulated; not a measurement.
{"formula": "Pt3Pb2Se2", "space_group": "Cmcm", "property": "optical response and colour of a metal", "method": {"name": "r²SCAN", "program": "dft", "known_error": "In our tests on 21 metals, its reflectance near 633 nm missed the measured one by 4 percentage points in the median, but by 19 to 28 in copper, TiN and AuAl₂, and in an earlier test by 38 in VN."}, "notes": ["The spectrum is that of independent particles, without local fields or spin–orbit coupling. The free electrons' damping isn't calculated, but taken as 0.1 eV. The transitions between bands are smeared by 0.1 eV, and their lifetimes, which would smooth peaks and dips, are left out.", "A reflectance is a flat surface's at normal incidence, and the colour is that of its mirror reflection in daylight. They and ε are means over polarisations. The film is free-standing and has that mean ε, and the sunlight is AM1.5G. The sphere is far smaller than the wavelength, and a value for a range is a mean over photon energy.", "The lowest plasmon is taken as the first energy at which ε₁ rises through zero with an ε₂ under 2, or under 5 if that zero is sharp. The strongest peak of energy loss can lie far higher. Over 8 eV ε₁ often grazes zero, so the plasmon can be many eV wide, and another zero could have counted. Its energy hasn't been tested against measurement."], "structure": {"cell": {"a": 9.115, "b": 12.601, "c": 5.624}, "sites": [["Pt", "4c", 0, 0.1624, 0.25], ["Pt", "8e", 0.2753, 0, 0], ["Pb", "4c", 0, 0.3825, 0.25], ["Pb", "4c", 0, 0.8924, 0.25], ["Se", "8g", 0.2332, 0.6586, 0.25]], "relaxed_in": "r²SCAN", "starting_structure": "a calculated one from the Open Quantum Materials Database"}, "values": {"unscreened_plasma_energy_of_free_electrons_eV": 2.45, "least_unscreened_plasma_energy_over_polarisations_eV": 1.91, "polarisation_of_plasmon_and_onset": "along c", "lowest_plasmon_eV": 11.83, "interband_onset_eV": null, "reflectance_percent": {"450 nm": 47, "550 nm": 48, "633 nm": 48, "650 nm": 48}, "permittivity_at_633_nm": {"ε1": 7.4, "ε2": 19}, "interband_ε2": {"0.5 eV": 26, "0.75 eV": 27, "1 eV": 19, "1.25 eV": 19, "1.5 eV": 19, "2 eV": 19, "3 eV": 14, "5 eV": 7.1}, "colour_CIELAB": {"L*": 75, "a*": 1, "b*": 1, "C*": 2}, "sunlight_absorbed_by_an_opaque_piece_percent": 51, "daylight_through_a_10_nm_film_percent": 26, "width_of_hyperbolic_range_eV": 0.0, "absorption_of_a_small_sphere_in_water_um2_per_um3": {"400 to 700 nm": 13, "700 to 1350 nm": 5.2}, "mean_interband_ε2_from_800_to_2500_nm": 22}, "ground_state": {"method": "r²SCAN", "program": "dft", "energy_above_hull_meV_per_atom": 0, "magnetic_order": "none"}, "notes_on_the_results": {"notes": ["The free electrons' plasma energy is 2.45 eV (2.1 along a, 1.9 along b and 3.1 along c). The plasmon is given for light polarised along c, where the crystal conducts best. That polarisation's ε₁ first rises through zero at 1.03 eV, but with an ε₂ of 21 that is too damped to count as a plasmon. The lowest zero that is sharp, or has little loss, is the plasmon at 11.83 eV.", "For light polarised along c, the ε₂ of the transitions between bands is already over 1 at 0.3 eV, the lowest energy that is looked at, so no onset is given. A clear window, in which it stays under 1 just above the plasmon, is looked for only where the plasmon lies under 5 eV.", "At 633 nm, depending on the polarisation, it reflects 45% along a, 46% along b and 54% along c, a contrast of 9 points.", "The absorption of a small sphere of it in water has no strong, clear peak between 0.5 and 5 eV, but rises to 62 μm² per μm³ by 5 eV. The sphere's plasmon needs ε₁ near −3.5 and a small ε₂.", "From 2.14 eV to 3.49 eV, ε₁ is negative for one polarisation and positive for another, and that is the widest of several such stretches. But to count as hyperbolic it has to be larger in size than ε₂ in both, and no such range is 0.05 eV wide. Within that stretch it comes nearest at 3.24 eV, where ε is 0.56 + 14i along a, 3.0 + 13i along b and −2.2 + 10i along c."]}, "run_times": {"this_property": ["r²SCAN single point with independent-particle optics (14 atoms, 192 k-points, 96-point k-mesh for the optics, 236 bands, k·p interpolation between the k-points): 3.6 min on 4 vCPUs (AMD EPYC)."]}}